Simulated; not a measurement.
{"formula": "YFeRh4Ga2", "space_group": "P4/mmm", "property": "surface energy and work function", "of": {"face": "(0 0 1)", "termination": "half a plane of YGa, with 2 Rh at 1.78 Å beneath it as cut"}, "method": {"name": "r²SCAN on a slab", "program": "dft", "known_error": "In our r²SCAN tests on four faces of Fe and Ni, work functions were 0.25 to 1.0 eV too low, and Fe's mean surface energy matched measurement; other magnets' are untested."}, "notes": ["The slab was started in the crystal's magnetic order, and no other was tried at the face.", "The surface stress is rough: in our test on one face of a metal, it went from 0.8 to 1.9 N/m with the mesh and the thickness.", "The moments are sizes, for each element's outermost atoms, however deep those lie. Each is within a sphere whose radius is about 0.4 of its atom's shortest bond, so a change in that bond at the face changes the value by that alone.", "The cut leaves half of one plane on each side, and a face that ends in a whole plane can have very different values.", "The cut breaks 21.7 Rh–Ga (2.79 Å), 21.7 Y–Rh (2.79 Å) and 10.8 Y–Ga (3.04 Å) bonds per nm², for the two new faces together.", "The slab is bare and stoichiometric. A learned potential (PET-OMat) chose its cut and starting positions, from which r²SCAN relaxed it. A reconstruction may have been missed, and no other thickness was tried.", "The remaining notes are on the crystal's structure and ground state.", "r²SCAN puts the magnetic metals Cr, Fe and Co too low in energy beside many of their compounds, so one that has been made can seem unstable, most of all where that element is among its competing phases.", "r²SCAN can give a metal moments that are too large, or that the real one lacks, and can choose the wrong order."], "caution": "The crystal's structure or ground state is in some doubt; see the notes after the results.", "values": {"surface_energy_J_per_m2": 1.87, "work_function_eV": 2.72, "tensile_surface_stress_averaged_over_directions_N_per_m": 1.7, "outer_atoms_move_out_from_slab_middle_A": {"Y": -0.13, "Ga": -0.53}, "moment_within_spheres_of_topmost_atoms_μB": {"Rh": 0.34, "Fe": 3.4}, "their_moment_within_spheres_in_the_crystal_μB": {"Rh": 0.34, "Fe": 3.39}}, "structure": {"cell": {"a": 4.295, "c": 6.468}, "sites": [["Y", "1a", 0, 0, 0], ["Fe", "1d", 0.5, 0.5, 0.5], ["Rh", "4i", 0, 0.5, 0.2749], ["Ga", "1b", 0, 0, 0.5], ["Ga", "1c", 0.5, 0.5, 0]], "relaxed_in": "r²SCAN", "starting_structure": "a calculated one from the Open Quantum Materials Database", "slab": {"atoms": 32, "thickness_A": 12.9, "surface_cell": {"a": 6.07, "b": 6.07, "gamma": 90.0}}}, "ground_state": {"method": "r²SCAN", "program": "dft", "energy_above_hull_meV_per_atom": 35, "magnetic_order": "ferromagnetic", "kind_of_order_is_decided_in_this_method": false}, "notes_on_the_results": {"notes": ["Another cut of this face gives 1.74 J/m², as the mean of its two sides.", "The remaining notes are on the crystal's structure and ground state.", "The magnetic order is undecided, since the lowest states are too close to rank with confidence."]}, "run_times": {"this_property": ["The learned potential PET-OMat, first guess at the structure, which DFT may not use (8 atoms): 9 s on 4 vCPUs (AMD EPYC).", "The learned potential PET-OMat, screening and relaxations of candidate slabs, 3 runs (at most 96 atoms): from 20 s (1 face) to 4.1 min (13 faces) on 16 vCPUs, summing to 4.9 min.", "r²SCAN relaxation in a fixed cell, 4 runs (spin-polarised, cell with vacuum): from 45 s (32 atoms, 36 k-points, 5 steps) to 3.4 min (40 atoms, 30 k-points, 4 steps) on 16 vCPUs, summing to 6.3 min.", "r²SCAN single point, 8 runs (spin-polarised): from 19 s (16 atoms, 891 k-points) to 3.0 min (24 atoms, 117 k-points, cell with vacuum) on 16 vCPUs, summing to 8.8 min.", "Together these used 5.4 vCPU-hours.", "These runs were for 4 cuts of its faces together."]}}